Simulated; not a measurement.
{"subject": "Diffusion of Ti along the coincidence interface of Ru(0001) with bcc Ta(110)", "series": ["Solutes and the host's own atoms diffusing along the coincidence interface of Ru(0001) with bcc Ta(110), in which the moving element changes", "Diffusion of Ti along interfaces of Ru (hcp), in which the liner or cap changes"], "method": "Plane-wave PAW r²SCAN, at a cutoff of 450 eV, with no spin–orbit coupling, zero-point energy, tunnelling or entropy. The periodic cell has 124 sites and one defect, 8.1 Å from its images. Its size is fixed, as are the atoms at its second interface, 15.1 Å away through the Ru and 9.3 Å on the other side. The perfect crystal's cell has 96 sites, and meshes that are about as dense. A learned potential proposed the defect's forms and the hops between them, some of several atoms at once, from 4.5 Å into the Ru, where heights are negative, to 1.0 Å beyond the interface. The guest wasn't tried on the sites of the Ta or inside that, where it may lie lower. An optimiser of ours then relaxed on r²SCAN's forces the forms that might be lowest, and the forms and saddles of the lowest routes, aiming at 0.03 eV/Å, on 5 k-points and with a Gaussian smearing of 0.25 eV. Those runs had no spin. Hops in which atoms pass from site to site in a ring round the cell were left out. Each relaxed hop was traced from end to end, in steps that move no atom by more than about 1 Å, so a short one may have no points but its ends and its top. No frequencies were calculated. Each energy is a single point on 31 k-points, with a search for lower electronic states, extrapolated from a smearing of 0.15 eV. There the program solves a few k-points and interpolates to the rest, and the search's trials take a coarser mesh. The other methods are such single points on r²SCAN's deciding structures, on 31 k-points, scaled to their own volume of Ru: PBEsol (360 eV, lengths × 0.9954) and RPBE (360 eV, lengths × 1.0116). Lengths, charges and moments are r²SCAN's. A route is a chain of hops that carries Ti on without end, at least partly along the named direction, and its migration barrier is its highest point over that defect's lowest form. A guest and its vacancy or extra atom travel together, within about half the cell's width, so routes on which they part are left out. Each activation energy counts from the lowest state in its own cell, so where the interface binds the mover it can have a higher one than the crystal and still carry more. An activation energy adds the cost of forming that defect from the lowest state of Ti in the same cell, with the host's atoms taken from or given to the perfect crystal.", "known_errors": "In random cases without a gap, a second search, twice as hard and on another potential, changed the easiest direction's value by 0.03 eV on average (2% of the mean value), and by over 0.1 eV in 4 of 32, and the other direction's by 0.02 eV on average (1% of the mean value), and by over 0.1 eV in 3 of 32. In tests, mostly of metals' grain boundaries, a new search in a cell of about twice the area changed the easiest direction's value by 0.15 eV on average (8% of the mean value), and by over 0.1 eV in 7 of 12, and the other direction's by 0.13 eV on average (6% of the mean value), and by over 0.1 eV in 3 of 11. One ordered boundary or interface at 0 K isn't a real one, which is more disordered and has many routes.", "lab_check": "This sort missed its lab check, of activation energies along wires' interfaces. Differences between liners or caps were off by 0.39 eV, or 128% of their measured size. Real liners and caps are often amorphous, and ours are crystals.", "clean_interface": {"method": "r²SCAN", "surface_cells_of_wire_and_partner": [6, 5], "angle_between_their_shortest_lattice_vectors_deg": 19.5, "wire_strain_percent": 0, "partner_principal_strains_percent": [0.2, -1.8], "wire_thickness_A": 15.1, "partner_thickness_A": 9.4, "wire_atoms_in_a_full_layer": 12, "wire_atoms_added_at_the_interface": 0, "wires_outer_layers": [{"atoms": 12, "spacing_from_the_partners_first_layer_A": 2.3}], "pairs_across_the_interface": {"Ru-Ta": {"shortest_A": 2.49, "within_3.79_A": {"pairs_per_nm2": 57.9, "mean_A": 3.06}}}, "work_of_separation_J_m2": 5.22, "work_of_parting_one_layer_within_the_wire_J_m2": 4.83, "found_by": "learned potentials' searches over translations and the number of the wire's atoms, with the lowest forms relaxed in r²SCAN. The orientation and termination were chosen, and the interface was kept sharp."}, "doubts": ["Some of these results are doubtful; see the notes after them."], "in_the_perfect_crystal": [{"defect": "Ti on a site", "searched": {"PET-MAD": {"starts": 5, "forms": 1}, "r²SCAN": {"forms": 1}}, "forms": [{"form": "A", "Ti": {"neighbours_A": {"Ru": [2.66, 2.66, 2.66, 2.66, 2.66, 2.66, 2.72, 2.73, 2.73, 2.73, 2.73, 2.73]}, "next_atom_beyond_those_A": 3.77, "Voronoi_volume_A3": 13.8, "from_the_nearest_Ru_site_A": 0.0, "Bader_charge_e": 1.45}, "over_the_lowest_form_eV": {"r²SCAN": 0.0}}], "lowest_form_over_the_lowest_state_of_Ti_here_eV": {"r²SCAN": 0.0, "PBEsol": 0.0, "RPBE": 0.0}}, {"defect": "Ti in place of Ru, with one Ru vacancy", "searched": {"PET-MAD": {"starts": 40, "forms": 15, "paths": 51}, "r²SCAN": {"forms": 9, "paths": 2, "further_tops_looked_at": 6}}, "forms": [{"form": "A", "Ti": {"neighbours_A": {"Ru": [2.61, 2.61, 2.65, 2.65, 2.72, 2.72, 2.72, 2.75, 2.75, 2.78, 2.78]}, "next_atom_beyond_those_A": 3.67, "Voronoi_volume_A3": 15.2, "from_the_nearest_Ru_site_A": 0.13, "Bader_charge_e": 1.45}, "emptiest_Ru_site_before_it_was_emptied": {"neighbours_A": {"Ru": [2.64, 2.64, 2.64, 2.64, 2.64, 2.64, 2.7, 2.7, 2.7, 2.7, 2.7, 2.7]}, "next_atom_beyond_those_A": 3.78, "Voronoi_volume_A3": 13.5}, "nearest_atom_to_that_site_now_A": 2.51, "Ti_to_that_A": 2.51, "over_the_lowest_form_eV": {"r²SCAN": 0.0}}, {"form": "B", "Ti": {"neighbours_A": {"Ru": [2.62, 2.62, 2.65, 2.67, 2.67, 2.7, 2.71, 2.71, 2.76, 2.8, 2.87]}, "next_atom_beyond_those_A": 3.66, "Voronoi_volume_A3": 15.2, "from_the_nearest_Ru_site_A": 0.13, "Bader_charge_e": 1.44}, "emptiest_Ru_site_before_it_was_emptied": {"neighbours_A": {"Ru": [2.64, 2.64, 2.64, 2.64, 2.64, 2.64, 2.7, 2.7, 2.7, 2.7, 2.7, 2.7]}, "next_atom_beyond_those_A": 3.78, "Voronoi_volume_A3": 13.5}, "nearest_atom_to_that_site_now_A": 2.58, "Ti_to_that_A": 2.58, "over_the_lowest_form_eV": {"r²SCAN": 0.07}}, {"form": "C", "Ti": {"neighbours_A": {"Ru": [2.66, 2.66, 2.66, 2.66, 2.67, 2.67, 2.72, 2.72, 2.72, 2.72, 2.72, 2.73]}, "next_atom_beyond_those_A": 3.77, "Voronoi_volume_A3": 13.8, "from_the_nearest_Ru_site_A": 0.0, "Bader_charge_e": 1.46}, "emptiest_Ru_site_before_it_was_emptied": {"neighbours_A": {"Ru": [2.64, 2.64, 2.64, 2.64, 2.64, 2.64, 2.7, 2.7, 2.7, 2.7, 2.7, 2.7]}, "next_atom_beyond_those_A": 3.78, "Voronoi_volume_A3": 13.5}, "nearest_atom_to_that_site_now_A": 2.6, "Ti_to_that_A": 6.58, "over_the_lowest_form_eV": {"r²SCAN": 0.07}}, {"form": "D", "Ti": {"neighbours_A": {"Ru": [2.66, 2.66, 2.66, 2.66, 2.66, 2.66, 2.71, 2.71, 2.72, 2.72, 2.74, 2.74]}, "next_atom_beyond_those_A": 3.77, "Voronoi_volume_A3": 13.8, "from_the_nearest_Ru_site_A": 0.01, "Bader_charge_e": 1.45}, "emptiest_Ru_site_before_it_was_emptied": {"neighbours_A": {"Ru": [2.64, 2.64, 2.64, 2.64, 2.64, 2.64, 2.7, 2.7, 2.7, 2.7, 2.7, 2.7]}, "next_atom_beyond_those_A": 3.78, "Voronoi_volume_A3": 13.5}, "nearest_atom_to_that_site_now_A": 2.61, "Ti_to_that_A": 4.69, "over_the_lowest_form_eV": {"r²SCAN": 0.08}}], "lowest_form_over_the_lowest_state_of_Ti_here_eV": {"r²SCAN": 2.77, "PBEsol": 2.97, "RPBE": 2.6}, "main_hops": [{"hop": 1, "between_forms": ["A", "A"], "atoms_that_move_A": [["Ti", 2.38]], "Ti_at_the_top": {"neighbours_A": {"Ru": [2.43, 2.44, 2.44, 2.44]}, "next_atom_beyond_those_A": 2.99, "Voronoi_volume_A3": 17.2, "Bader_charge_e": 1.43}, "top_over_its_two_ends_eV": {"r²SCAN": [0.69, 0.69]}, "top_over_the_lowest_form_eV": {"r²SCAN": 0.69}}, {"hop": 2, "between_forms": ["A", "B"], "atoms_that_move_A": [["Ru", 2.65]], "Ru_at_the_top": {"neighbours_A": {"Ti": [2.38], "Ru": [2.44, 2.48, 2.5]}, "next_atom_beyond_those_A": 2.92, "Voronoi_volume_A3": 17.2, "Bader_charge_e": -0.14}, "top_over_its_two_ends_eV": {"r²SCAN": [2.29, 2.22]}, "top_over_the_lowest_form_eV": {"r²SCAN": 2.29}}], "lowest_route_in_any_direction": {"hops_in_a_repeat": 6, "repeat_A": 4.26, "highest_hop": 2, "migration_barrier_eV": {"r²SCAN": 2.29, "PBEsol": 2.35, "RPBE": 2.13}}}, {"defect": "Ti as an interstitial, or on a site beside an interstitial Ru atom", "not_calculated": "The learned potential put this defect's forms, and any routes that it found, over 1 eV above another's."}], "at_the_interface": [{"defect": "Ti on a site", "searched": {"PET-MAD": {"starts": 28, "forms": 12}, "r²SCAN": {"forms": 5}}, "forms": [{"form": "A", "Ti": {"height_A": -3.27, "neighbours_A": {"Ru": [2.6, 2.61, 2.64, 2.67, 2.68, 2.69, 2.69, 2.7, 2.71, 2.74, 2.76, 2.82]}, "next_atom_beyond_those_A": 3.72, "Voronoi_volume_A3": 13.8, "from_the_nearest_Ru_site_A": 0.05, "Bader_charge_e": 1.45}, "over_the_lowest_form_eV": {"r²SCAN": 0.0}}, {"form": "B", "Ti": {"height_A": -3.24, "neighbours_A": {"Ru": [2.58, 2.66, 2.67, 2.68, 2.69, 2.7, 2.7, 2.7, 2.71, 2.73, 2.73, 2.75]}, "next_atom_beyond_those_A": 3.68, "Voronoi_volume_A3": 13.8, "from_the_nearest_Ru_site_A": 0.06, "Bader_charge_e": 1.45}, "over_the_lowest_form_eV": {"r²SCAN": 0.07}}], "lowest_form_over_the_lowest_state_of_Ti_here_eV": {"r²SCAN": 0.0, "PBEsol": 0.0, "RPBE": 0.0}}, {"defect": "Ti in place of Ru, with one Ru vacancy", "searched": {"PET-MAD": {"starts": 284, "forms": 197, "paths": 897}, "r²SCAN": {"forms": 28, "paths": 19, "further_tops_looked_at": 36}}, "forms": [{"form": "A", "Ti": {"height_A": -3.24, "neighbours_A": {"Ru": [2.55, 2.58, 2.63, 2.65, 2.66, 2.68, 2.7, 2.7, 2.73, 2.78, 2.79]}, "next_atom_beyond_those_A": 3.66, "Voronoi_volume_A3": 14.6, "from_the_nearest_Ru_site_A": 0.08, "Bader_charge_e": 1.44}, "emptiest_Ru_site_before_it_was_emptied": {"height_A": -1.14, "neighbours_A": {"Ta": [2.49], "Ru": [2.62, 2.63, 2.63, 2.65, 2.7, 2.74, 2.74, 2.78, 2.81]}, "next_atom_beyond_those_A": 3.22, "Voronoi_volume_A3": 14.6}, "nearest_atom_to_that_site_now_A": 2.05, "Ti_to_that_A": 2.69, "over_the_lowest_form_eV": {"r²SCAN": 0.0}}, {"form": "B", "Ti": {"height_A": -3.21, "neighbours_A": {"Ru": [2.63, 2.64, 2.65, 2.69, 2.7, 2.73, 2.73, 2.74, 2.75, 2.77, 2.79]}, "next_atom_beyond_those_A": 3.5, "Voronoi_volume_A3": 15.3, "from_the_nearest_Ru_site_A": 0.11, "Bader_charge_e": 1.45}, "emptiest_Ru_site_before_it_was_emptied": {"height_A": -3.31, "neighbours_A": {"Ru": [2.6, 2.62, 2.62, 2.63, 2.64, 2.68, 2.69, 2.69, 2.7, 2.73, 2.73, 2.74]}, "next_atom_beyond_those_A": 3.74, "Voronoi_volume_A3": 13.5}, "nearest_atom_to_that_site_now_A": 2.47, "Ti_to_that_A": 2.6, "over_the_lowest_form_eV": {"r²SCAN": 0.52}}, {"form": "C", "Ti": {"height_A": -3.14, "neighbours_A": {"Ru": [2.52, 2.63, 2.67, 2.69, 2.7, 2.7, 2.71, 2.76, 2.77, 2.79, 2.8]}, "next_atom_beyond_those_A": 3.57, "Voronoi_volume_A3": 15.2, "from_the_nearest_Ru_site_A": 0.2, "Bader_charge_e": 1.45}, "emptiest_Ru_site_before_it_was_emptied": {"height_A": -1.14, "neighbours_A": {"Ru": [2.63, 2.63, 2.66, 2.66, 2.68, 2.68, 2.7, 2.78, 2.8], "Ta": [2.67, 2.88, 3.08]}, "next_atom_beyond_those_A": 3.69, "Voronoi_volume_A3": 14.4}, "nearest_atom_to_that_site_now_A": 2.48, "Ti_to_that_A": 2.48, "over_the_lowest_form_eV": {"r²SCAN": 0.73}}, {"form": "D", "Ti": {"height_A": -3.28, "neighbours_A": {"Ru": [2.59, 2.63, 2.66, 2.66, 2.68, 2.74, 2.74, 2.76, 2.76, 2.79, 2.91]}, "next_atom_beyond_those_A": 3.47, "Voronoi_volume_A3": 15.5, "from_the_nearest_Ru_site_A": 0.19, "Bader_charge_e": 1.45}, "emptiest_Ru_site_before_it_was_emptied": {"height_A": -3.29, "neighbours_A": {"Ru": [2.62, 2.62, 2.62, 2.63, 2.64, 2.66, 2.68, 2.69, 2.7, 2.72, 2.73, 2.73]}, "next_atom_beyond_those_A": 3.72, "Voronoi_volume_A3": 13.4}, "nearest_atom_to_that_site_now_A": 2.5, "Ti_to_that_A": 2.5, "over_the_lowest_form_eV": {"r²SCAN": 0.86}}, {"form": "E", "Ti": {"height_A": -1.36, "neighbours_A": {"Ru": [2.44, 2.59, 2.6, 2.64, 2.66, 2.69, 2.81, 2.9], "Ta": [2.68]}, "next_atom_beyond_those_A": 3.43, "Voronoi_volume_A3": 15.7, "from_the_nearest_Ru_site_A": 0.25, "Bader_charge_e": 1.32}, "emptiest_Ru_site_before_it_was_emptied": {"height_A": -3.3, "neighbours_A": {"Ru": [2.62, 2.62, 2.63, 2.63, 2.65, 2.68, 2.68, 2.68, 2.69, 2.72, 2.72, 2.73]}, "next_atom_beyond_those_A": 3.72, "Voronoi_volume_A3": 13.5}, "nearest_atom_to_that_site_now_A": 2.5, "Ti_to_that_A": 2.5, "over_the_lowest_form_eV": {"r²SCAN": 1.06}}], "lowest_form_over_the_lowest_state_of_Ti_here_eV": {"r²SCAN": 1.74, "PBEsol": 1.84, "RPBE": 1.63}, "main_hops": [{"hop": 1, "between_forms": ["D", "E"], "atoms_that_move_A": [["Ru", 2.93], ["Ti", 2.39]], "Ti_at_the_top": {"height_A": -3.4, "neighbours_A": {"Ru": [2.38, 2.55, 2.55, 2.6, 2.63, 2.64, 2.66, 2.66, 2.76, 2.83, 2.83]}, "next_atom_beyond_those_A": 3.58, "Voronoi_volume_A3": 13.4, "Bader_charge_e": 1.39}, "top_over_its_two_ends_eV": {"r²SCAN": [1.05, 0.85]}, "top_over_the_lowest_form_eV": {"r²SCAN": 1.91}}, {"hop": 2, "between_forms": ["one that isn't listed", "one that isn't listed"], "atoms_that_move_A": [["Ru", 3.02], ["Ru", 2.31], ["Ru", 0.82]], "Ru_at_the_top": {"height_A": -1.05, "neighbours_A": {"Ru": [2.43, 2.52, 2.53], "Ta": [2.5, 2.54]}, "next_atom_beyond_those_A": 2.91, "Voronoi_volume_A3": 16.6, "Bader_charge_e": -0.51}, "top_over_the_lowest_form_eV": {"r²SCAN": 1.96}}, {"hop": 3, "between_forms": ["one that isn't listed", "one that isn't listed"], "atoms_that_move_A": [["Ru", 2.69], ["Ru", 2.34]], "Ru_at_the_top": {"height_A": -1.07, "neighbours_A": {"Ta": [2.55, 2.84, 3.33, 3.35], "Ru": [2.63, 2.65, 2.74, 2.76, 2.77, 2.78, 2.8, 3.08], "Ti": [2.72]}, "next_atom_beyond_those_A": 3.75, "Voronoi_volume_A3": 15.3, "Bader_charge_e": -0.48}, "top_over_the_lowest_form_eV": {"r²SCAN": 1.96}}, {"hop": 4, "between_forms": ["C", "B"], "atoms_that_move_A": [["Ru", 2.72], ["Ru", 2.43]], "Ru_at_the_top": {"height_A": -1.15, "neighbours_A": {"Ti": [2.59], "Ta": [2.63, 2.76, 2.79], "Ru": [2.69, 2.7, 2.72, 2.74, 2.75, 2.76, 2.79, 2.8]}, "next_atom_beyond_those_A": 3.82, "Voronoi_volume_A3": 14.3, "Bader_charge_e": -0.59}, "top_over_its_two_ends_eV": {"r²SCAN": [1.26, 1.46]}, "top_over_the_lowest_form_eV": {"r²SCAN": 1.98}}], "lowest_route_along_[2-1-10]": {"hops_in_a_repeat": 19, "repeat_A": {"[2-1-10]": 4.06, "[01-10]": 7.03}, "highest_hop": 4, "migration_barrier_eV": {"r²SCAN": 1.98, "PBEsol": 2.12, "RPBE": 1.82}}, "lowest_route_along_[01-10]": {"hops_in_a_repeat": 19, "repeat_A": {"[2-1-10]": 4.06, "[01-10]": 7.03}, "highest_hop": 4, "migration_barrier_eV": {"r²SCAN": 1.98, "PBEsol": 2.12, "RPBE": 1.82}}}, {"defect": "Ti as an interstitial, or on a site beside an interstitial Ru atom", "not_calculated": "The learned potential put this defect's forms, and any routes that it found, over 1 eV above another's."}], "result": {"in the perfect crystal": {"carried_in_r²SCAN_by": "Ti in place of Ru, with one Ru vacancy", "activation_energy_eV": {"r²SCAN": 5.06, "PBEsol": 5.33, "RPBE": 4.73}}, "along [2-1-10]": {"carried_in_r²SCAN_by": "Ti in place of Ru, with one Ru vacancy", "activation_energy_eV": {"r²SCAN": 3.72, "PBEsol": 3.96, "RPBE": 3.46}}, "along [01-10]": {"carried_in_r²SCAN_by": "Ti in place of Ru, with one Ru vacancy", "activation_energy_eV": {"r²SCAN": 3.72, "PBEsol": 3.96, "RPBE": 3.46}}, "segregation_energy_eV_negative_if_bound": {"r²SCAN": -0.23, "PBEsol": -0.22, "RPBE": -0.21}, "easiest_top_over_the_lowest_state_in_the_perfect_crystal_eV": {"r²SCAN": 3.49, "PBEsol": 3.74, "RPBE": 3.25}, "easiest_direction_less_the_perfect_crystal_eV": {"r²SCAN": -1.34, "PBEsol": -1.37, "RPBE": -1.27}, "agreement": "The methods agree on the sign. In r²SCAN, PBEsol and RPBE the activation energy is lower along the interface. They span 0.10 eV, or 7% of the largest.", "with_the_segregation_energy_counted": {"about": "That difference plus the segregation energy is the change in the activation energy of the flux of Ti, while it's dilute and in equilibrium with the perfect crystal. A strongly bound one soon fills its sites, and then gains less.", "easiest_direction_less_the_perfect_crystal_eV": {"r²SCAN": -1.57, "PBEsol": -1.59, "RPBE": -1.48}, "agreement": "The methods agree on the sign. In r²SCAN, PBEsol and RPBE that flux has a lower activation energy along the interface. They span 0.11 eV, or 7% of the largest."}, "log10_rates": {"about": "The common logarithm of (kT/h) exp(−E/kT), per second, with that activation energy as E. The prefactor is assumed, and entropies and correlation are left out, so it may be off by a few powers of ten.", "at_100_C": {"easiest direction": {"r²SCAN": -37.4, "PBEsol": -40.6, "RPBE": -33.8, "spread": 6.8}, "perfect crystal": {"r²SCAN": -55.4, "PBEsol": -59.1, "RPBE": -51.0, "spread": 8.1}}, "at_400_C": {"easiest direction": {"r²SCAN": -14.7, "PBEsol": -16.5, "RPBE": -12.8, "spread": 3.7}, "perfect crystal": {"r²SCAN": -24.7, "PBEsol": -26.8, "RPBE": -22.3, "spread": 4.5}}}}, "structures": {"of": "Ti in place of Ru, with one Ru vacancy, at the interface, relaxed in r²SCAN", "cell_A": [[-4.0563, 7.0257, 0.0], [-6.7605, -7.0257, 0.0], [-0.5443, -0.341, 24.4468]], "interface_at_z_A": 12.22, "symbols": "Ta Ta Ta Ta Ta Ta Ta Ta Ta Ta Ru Ru Ru Ru Ru Ru Ru Ru Ru Ru Ru Ru Ta Ta Ta Ta Ta Ta Ta Ta Ta Ta Ta Ta Ta Ta Ta Ta Ta Ta Ta Ta Ta Ta Ta Ta Ta Ta Ta Ta Ta Ta Ru Ru Ru Ru Ru Ru Ru Ru Ru Ru Ru Ru Ru Ru Ru Ru Ru Ru Ru Ru Ru Ru Ru Ru Ru Ru Ru Ru Ru Ru Ru Ru Ru Ru Ru Ru Ru Ru Ru Ru Ru Ru Ru Ru Ru Ru Ru Ru Ru Ru Ru Ru Ru Ru Ru Ru Ru Ru Ru Ru Ru Ru Ru Ru Ru Ru Ru Ru Ru Ru Ti", "lowest_form_A": [[0.28, 4.83, 20.45], [-2.08, 3.42, 20.44], [-4.49, 1.96, 20.4], [-1.67, 0.65, 20.43], [-2.71, 6.16, 20.43], [5.69, 4.83, 20.45], [3.33, 3.42, 20.44], [0.92, 1.96, 20.4], [3.74, 0.65, 20.43], [2.7, 6.16, 20.43], [-5.34, 2.44, 22.7], [-1.22, 4.78, 22.73], [-3.85, 0.14, 22.74], [-3.85, 4.68, 22.71], [-1.08, -0.02, 22.76], [-2.58, 2.34, 22.74], [0.06, 2.44, 22.7], [4.19, 4.78, 22.73], [1.56, 0.14, 22.74], [1.56, 4.68, 22.71], [4.32, -0.02, 22.76], [2.82, 2.34, 22.74], [-5.35, -0.14, 13.38], [-1.09, 5.46, 13.0], [-3.55, 4.07, 13.33], [-0.56, 2.64, 13.37], [-2.97, 1.34, 13.38], [-2.57, 6.18, 15.66], [0.32, 4.8, 15.65], [-2.07, 3.38, 15.7], [-4.52, 2.02, 15.74], [-1.52, 0.58, 15.75], [-1.15, 5.49, 18.04], [-3.6, 4.12, 18.06], [-0.6, 2.69, 18.04], [-3.05, 1.3, 18.08], [-5.51, -0.11, 18.06], [0.06, -0.17, 13.39], [4.22, 5.59, 13.39], [1.87, 4.03, 13.36], [4.81, 2.74, 13.37], [2.5, 1.24, 13.35], [2.77, 6.21, 15.73], [5.76, 4.81, 15.72], [3.34, 3.39, 15.73], [0.92, 1.99, 15.72], [3.9, 0.57, 15.73], [4.26, 5.5, 18.07], [1.8, 4.11, 18.05], [4.81, 2.71, 18.05], [2.36, 1.29, 18.06], [-0.08, -0.11, 18.06], [-0.68, 3.52, 0.42], [-2.01, 5.87, 0.44], [-4.7, 1.18, 0.43], [0.71, 5.84, 0.43], [-1.98, 1.16, 0.45], [-3.37, 3.5, 0.42], [-4.73, 2.74, 2.54], [-0.66, 5.08, 2.54], [-3.36, 0.4, 2.54], [-3.36, 5.07, 2.54], [-0.65, 0.38, 2.55], [-2.02, 2.73, 2.54], [-0.68, 3.51, 4.67], [-2.03, 5.86, 4.71], [-4.73, 1.17, 4.69], [0.68, 5.86, 4.67], [-2.03, 1.18, 4.69], [-3.38, 3.51, 4.68], [-4.74, 2.73, 6.84], [-0.68, 5.07, 6.8], [-3.39, 0.39, 6.84], [-3.39, 5.08, 6.82], [-0.69, 0.4, 6.84], [-2.03, 2.76, 6.86], [-4.77, 1.16, 8.94], [0.65, 5.85, 8.95], [-2.06, 1.2, 8.95], [-3.4, 3.52, 8.96], [-4.74, 2.64, 11.1], [-0.68, 3.54, 8.96], [-3.45, 0.36, 11.08], [-3.32, 5.15, 11.05], [-0.79, 0.45, 11.11], [-2.06, 2.82, 11.13], [4.73, 3.52, 0.43], [3.4, 5.87, 0.43], [0.7, 1.18, 0.43], [6.12, 5.84, 0.43], [3.43, 1.16, 0.45], [2.04, 3.5, 0.42], [0.68, 2.74, 2.53], [4.74, 5.08, 2.53], [2.04, 0.39, 2.54], [2.05, 5.07, 2.53], [4.75, 0.38, 2.55], [3.39, 2.74, 2.54], [4.74, 3.52, 4.69], [3.38, 5.86, 4.69], [0.68, 1.18, 4.67], [6.08, 5.86, 4.68], [3.39, 1.18, 4.68], [2.03, 3.52, 4.7], [0.66, 2.74, 6.84], [4.73, 5.07, 6.82], [2.01, 0.39, 6.82], [2.02, 5.08, 6.83], [4.71, 0.39, 6.84], [3.36, 2.74, 6.84], [4.72, 3.5, 8.93], [3.39, 5.85, 8.93], [0.61, 1.18, 8.93], [6.05, 5.88, 8.93], [3.36, 1.2, 8.94], [1.99, 3.54, 8.96], [0.69, 2.68, 11.12], [4.82, 5.01, 11.05], [1.94, 0.37, 11.05], [2.04, 5.15, 11.11], [4.59, 0.42, 11.11], [3.33, 2.79, 11.11], [-1.98, 5.84, 8.99]], "top_of_the_easiest_route_A": [[0.28, 4.83, 20.45], [-2.08, 3.42, 20.44], [-4.49, 1.96, 20.4], [-1.67, 0.65, 20.43], [-2.71, 6.16, 20.43], [5.69, 4.83, 20.45], [3.33, 3.42, 20.44], [0.92, 1.96, 20.4], [3.74, 0.65, 20.43], [2.7, 6.16, 20.43], [-5.34, 2.44, 22.7], [-1.22, 4.78, 22.73], [-3.85, 0.14, 22.74], [-3.85, 4.68, 22.71], [-1.08, -0.02, 22.76], [-2.58, 2.34, 22.74], [0.06, 2.44, 22.7], [4.19, 4.78, 22.73], [1.56, 0.14, 22.74], [1.56, 4.68, 22.71], [4.32, -0.02, 22.76], [2.82, 2.34, 22.74], [-5.25, 0.12, 13.38], [-0.99, 5.89, 13.51], [-3.4, 4.64, 12.53], [-0.56, 3.0, 13.39], [-2.98, 1.68, 13.33], [-2.57, 6.45, 15.76], [0.41, 4.99, 15.78], [-2.1, 3.64, 15.63], [-4.48, 2.16, 15.75], [-1.51, 0.8, 15.71], [-1.14, 5.59, 18.08], [-3.58, 4.22, 18.04], [-0.6, 2.8, 18.06], [-3.02, 1.41, 18.07], [-5.47, -0.01, 18.08], [0.1, 0.27, 13.44], [4.36, 5.84, 13.3], [1.91, 4.3, 13.41], [4.95, 3.03, 13.35], [2.54, 1.62, 13.45], [2.86, 6.4, 15.71], [5.86, 5.01, 15.61], [3.41, 3.6, 15.72], [0.93, 2.21, 15.79], [3.94, 0.77, 15.78], [4.29, 5.6, 18.04], [1.84, 4.21, 18.08], [4.83, 2.8, 18.05], [2.39, 1.4, 18.1], [-0.08, 0.0, 18.06], [-0.68, 3.49, 0.43], [-2.02, 5.84, 0.43], [-4.71, 1.15, 0.43], [0.7, 5.81, 0.42], [-1.98, 1.13, 0.45], [-3.38, 3.48, 0.41], [-4.74, 2.69, 2.53], [-0.67, 5.02, 2.53], [-3.37, 0.34, 2.53], [-3.37, 5.02, 2.54], [-0.66, 0.33, 2.56], [-2.03, 2.68, 2.55], [-0.68, 3.44, 4.7], [-2.05, 5.78, 4.67], [-4.74, 1.08, 4.66], [0.67, 5.77, 4.67], [-2.03, 1.09, 4.67], [-3.4, 3.44, 4.66], [-4.78, 2.61, 6.78], [-0.71, 4.99, 6.78], [-3.4, 0.29, 6.8], [-3.36, 4.98, 6.81], [-0.69, 0.32, 6.82], [-2.05, 2.64, 6.81], [-2.72, 5.21, 10.12], [-4.76, 1.03, 8.92], [0.63, 5.73, 8.96], [-2.06, 1.06, 8.91], [-3.48, 3.32, 8.84], [-4.74, 2.52, 11.12], [-0.45, 4.87, 11.34], [-3.38, 0.26, 11.06], [-2.05, 2.68, 11.08], [-0.77, 0.25, 11.07], [4.73, 3.5, 0.42], [3.39, 5.84, 0.42], [0.7, 1.16, 0.42], [6.11, 5.81, 0.42], [3.43, 1.13, 0.44], [2.03, 3.47, 0.41], [0.67, 2.69, 2.54], [4.73, 5.02, 2.53], [2.04, 0.34, 2.53], [2.03, 5.01, 2.53], [4.74, 0.33, 2.54], [3.38, 2.68, 2.52], [4.71, 3.43, 4.66], [3.36, 5.78, 4.67], [0.67, 1.1, 4.67], [6.08, 5.78, 4.68], [3.36, 1.09, 4.68], [2.02, 3.44, 4.69], [0.65, 2.62, 6.84], [4.69, 4.95, 6.8], [2.0, 0.26, 6.82], [1.99, 4.97, 6.83], [4.69, 0.28, 6.83], [3.35, 2.63, 6.82], [4.7, 3.32, 8.92], [3.37, 5.74, 8.89], [0.66, 0.99, 8.98], [6.04, 5.76, 8.84], [3.3, 1.05, 8.94], [2.01, 3.42, 8.96], [0.74, 2.49, 11.22], [4.84, 4.88, 11.01], [2.02, 0.2, 11.35], [2.12, 5.06, 11.05], [4.63, 0.28, 11.04], [3.35, 2.64, 11.1], [-0.68, 3.42, 9.01]]}, "notes_on_the_results": {"doubts": ["For Ti in place of Ru, with one Ru vacancy, at the interface: the host can rebuild around it into a structure that is 0.51 eV lower in r²SCAN, at the relaxations' settings. That was set aside, so its forms here are only metastable, and a route through rebuilt ones might have a lower top."]}, "run_times": ["search for forms and paths on the learned potential PET-MAD, 18 runs (95 to 124 atoms): 2 to 3,744 s each on 8 vCPUs (AMD EPYC, Intel Xeon).", "search for forms and paths on the learned potential PET-MAD, 2 runs (123 to 125 atoms): 4,662 to 6,580 s each on 16 vCPUs (AMD EPYC).", "force constants on the learned potential PET-MAD, from which DFT's optimiser starts, 24 runs (123 to 124 atoms): 34 to 138 s each on 8 vCPUs (AMD EPYC, Intel Xeon).", "r²SCAN relaxations of forms, paths and saddles in the DFT code, 26 runs (123 to 124 atoms): 16 to 236 s each on one H100.", "r²SCAN single point, with a search for lower electronic states, in the DFT code, 11 runs (123 to 124 atoms): 51 to 63 s each on one H100.", "PBEsol stresses of the perfect crystal, for its lattice, in the DFT code (2 atoms): 13 s on 16 vCPUs (AMD EPYC).", "PBEsol single point, with a search for lower electronic states, in the DFT code, 4 runs (123 to 124 atoms): 25 to 35 s each on one H100.", "RPBE stresses of the perfect crystal, for its lattice, in the DFT code (2 atoms): 13 s on 16 vCPUs (AMD EPYC).", "RPBE single point, with a search for lower electronic states, in the DFT code, 5 runs (123 to 124 atoms): 24 to 36 s each on one H100.", "r²SCAN single point, with a search for lower electronic states, in the DFT code (124 atoms): 48 s on one H200.", "PBEsol single point, with a search for lower electronic states, in the DFT code (124 atoms): 27 s on one H200.", "r²SCAN relaxations of forms, paths and saddles in the DFT code, 9 runs (95 to 96 atoms): 154 to 900 s each on 8 vCPUs (AMD EPYC).", "r²SCAN single point, with a search for lower electronic states, in the DFT code, 8 runs (95 to 96 atoms): 522 to 679 s each on 8 vCPUs (AMD EPYC).", "PBEsol single point, with a search for lower electronic states, in the DFT code, 4 runs (95 to 96 atoms): 238 to 292 s each on 8 vCPUs (AMD EPYC).", "RPBE single point, with a search for lower electronic states, in the DFT code, 4 runs (95 to 96 atoms): 251 to 328 s each on 8 vCPUs (AMD EPYC)."]}